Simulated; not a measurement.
{"defect": "a vacancy of N", "place": "2.2 Å into the amorphous Si₃N₄ from interface 2, the N face, (000-1), of GaN under Si₃N₄", "stack": "Si₃N₄ on the polar faces of GaN", "series": ["the N vacancy in a stack of Si₃N₄ on the polar faces of GaN, by its depth at interface 2, the N face, (000-1), of GaN under Si₃N₄"], "model": "The clean cell has 292 atoms and is 11.5 × 11.5 Å in the plane. It repeats 12 Å of GaN and 11 Å of amorphous Si₃N₄, with no vacuum. In the plane the GaN has r²SCAN's lattice constant (a = 3.184 Å). The film is one small network of about 3.0 g/cm³, which stands in for the glass. 10% of its atoms are H, which its band edges and permittivity leave out. Interface 1 has 13 Ga–N bonds to the film. Interface 2 has seven N–Si bonds to the film, with three threefold N atoms left unbonded to it. Both faces' bonding was chosen by counting electrons, to fill every bond and to offset the crystal's polarisation. In r²SCAN the highest filled level, which lies mostly on N in the film, is 0.4 eV over the channel's valence edge. The cell has one twofold N atom, five fourfold N atoms and one fivefold Si atom. The cell is one of 48 networks that were annealed by switching bonds under a model of springs, with 21 H atoms on chosen sorts of site. The learned potential PET-MAD relaxed the lowest, and r²SCAN chose among eight for a low energy, a clean gap, a small field in the channel and a usual density. The cell was aged until 47 anneals and pushes with PET-MAD proposed nothing that r²SCAN put 0.01 eV lower. r²SCAN then relaxed its atoms and its period. A real interface has many local structures, and this is only one.", "method": "Plane-wave PAW DFT in our DFT code, with waves that fade out about a cutoff of 510 eV and end at 561, the one k-point (¼, ¼, ¼) and 0.01 eV of Gaussian smearing. The meta-GGA r²SCAN and the screened hybrid HSE06 each relaxed all the atoms, at a fixed lattice. The learned potential PET-MAD, which knows no charge, relaxed 126 starts near this site and proposed 24 forms. Rough neutral single points, and then the relaxed states' orbitals, suggested which charges could be stable with the Fermi level between about 0.1 and 4.8 eV on HSE06's scale below. No charge past ±4 was tried, nor past ±2 in a cell that differs from the clean one only by an O atom or an added H. r²SCAN relaxed the likeliest forms, and some that were built by rule, with the charge +3, +2, +1, 0, −1, −2 or −3. In each charge that it held, it also relaxed any new form among the lowest two that another learned potential found from those forms and 32 or more distortions. That search had two rounds, whose starts and forms are counted together, repeats included. The second had more and other distortions, and handed up to twice as many forms to r²SCAN. HSE06 relaxed the lowest of them and further starts, with the charge +3, +2, +1, 0 or −1. Each charge's lowest state was then solved again, in every functional, with a free spin and a search for lower electronic states. A charge counts only if it stays at the defect. Its periodic images are removed by this study's own solution of Komsa and Pasquarello's model, with a Gaussian charge and a fitted dipole between layers of calculated permittivity, lined up at the far atoms. As a check, HSE06 relaxed each state again in a cell of twice the area, without that search. A layer's band edges are calculated apart, in the same functional on a k-mesh, and lined up by the potential at its inner atoms. They are the bulk material's, and lack a thin layer's confinement, though a monolayer's are those of the lone sheet. A crystal's have r²SCAN's shift from spin–orbit coupling, which nothing else has, and a glass's lie in the tails of its bands. No energy has vibrations or temperature.", "known_errors": "Against 10 measured levels of dangling bonds at Si and SiC under SiO₂, HSE06 was 0.58 eV off on average (28% of the gap). That failed our check, as it did no better between like cases than predicting no change. On Si its +1/0 levels were on average 0.31 eV too low (28%), and its 0/−1 levels 0.13 eV too high (12%). On SiC those of a C adatom over a second-layer C, which may not be the measured centre, were 2.01 eV too high (62%). On the hollow site, which was tried afterwards, its +1/0 level was 0.43 eV too low (13%), and its 0/−1 level 0.92 eV too high (28%). Against 46 measured levels of main-group defects in bulk crystals, placed in the middle of such stacks' channels, HSE06 gave a value for 43, and was 0.13 eV off on average (7% of the gap). That missed our marks, but beat predicting no change between like cases. Against 24 measured levels of transition metals placed likewise, HSE06 was 0.18 eV off on average (13% of the gap). That passed our check. Against 9 measured levels in insulators, which are less surely assigned, HSE06 gave a value for 7, and was 0.54 eV off on average (8% of the insulator's calculated gap), mostly too low. That missed our marks, but beat predicting no change between like cases. Against 36 measured valence offsets at insulators, HSE06 was 0.73 eV off on average (36% of their size), mostly too low. That missed our marks, but beat predicting no change between like cases. HSE06's isotropic hyperfine couplings were a median of 22% from 9 measured ones. That missed our marks, but beat predicting no change between like cases. This stack's HSE06 barrier for holes from amorphous Si₃N₄ into GaN, at its (0001) face, is 0.10 eV (23%) over the median of 4 laboratories' measurements, which span 1.6 eV. This stack's HSE06 barrier for holes from GaN into amorphous Si₃N₄, at its (000-1) face, is 0.51 eV (11% of the latter layer's calculated gap) under the median of 2 laboratories' measurements. At the nitride's K centre (a dangling bond on Si with three N behind it), HSE06 had the neutral's spin on that Si, as measured, at 6 of 6 sites, and the measured negative U at 2 of 6 sites (with no value at 1). The mean of its two levels was 1.22 eV too low (27% of the gap). This is no independent check. A 4×4 k-mesh moved r²SCAN's formation energies of seven defects by up to 0.03 eV (about 1%) in a stack on Si that is 12 Å wide, and a Si vacancy's by 0.18 eV (about 5%) in one of 11 Å. The search for forms had one round unless the method says two, and it can miss a lower one, above all in a glass. After one round, a harder search put some charge over 0.1 eV lower in r²SCAN in 18 of 70 random defects, by 0.55 eV on average (19% of those formation energies) and up to 1.3. After two, a third round did so in 8 of 50 others, by 0.47 eV on average (23% of those formation energies) and up to 1.0. A state with fewer than two unpaired electrons had our DFT code's light search for lower electronic states, and its standard one lowered none of 180 such states. In 139 defects, VASP's r²SCAN levels on the same structures differed by 0.02 eV on average (0.8% of the first layer's HSE06 gap).", "notes": ["In r²SCAN charge +3 lies 0.63 eV lower, by its relaxation alone, once the defect has moved to a site nearby, which isn't counted here.", "In HSE06's charge +3 and +2 the defect's rebonding has left Si205 short of a bond, about 4 Å away and 4.8 Å into the amorphous Si₃N₄ from interface 1, the Ga face, (0001), of GaN under Si₃N₄. A carrier on such an atom counts as staying at the defect, but the place given and the model of the images don't follow it there. ", "A cell of twice the area moves HSE06's energy of charge +2 by -0.17 eV and +1 by -0.15 eV, so the values aren't converged to better than that.", "The defect may have further levels in its own layer's wider gap, since a charge whose orbital lies in the bands of GaN can't be kept on it here.", "A level within about 1 eV of an edge of amorphous Si₃N₄ may be that of a carrier which the glass traps by itself, beside the defect.", "In HSE06 the valence band of amorphous Si₃N₄ reaches into the gap of GaN, to 0.35 eV, so a level or a Fermi level under that lies in that band.", "At a level outside the gap of GaN, one of the two charges would in time give its carrier to those bands. It stays at the defect here, since this thin cell's gap is wider or its own atoms hold it."], "conventions": "Edges, levels and orbitals count from each functional's own valence edge of GaN, where that layer comes nearest to the defect. A formation energy has the Fermi level there, and exchanges atoms with N₂ molecules. Atoms keep their numbers in the clean stack. The near atoms' places count from the defect's centre, with z across the layers. Each is at its periodic image nearest that, so a bond may cross the cell's edge. An IAO charge is an atom's charge in our DFT code's intrinsic atomic orbitals. A distortion includes any shift of whole layers against each other, which so small a cell can exaggerate.", "the_site_in_the_clean_stack_in_HSE06": {"atoms": [{"atom": "N256", "bonds_angstrom": ["Si 1.802", "Si 1.837", "Si 1.863"], "bond_angles_degrees": [85.9, 114.9, 140.1], "iao_charge": -1.09}], "distances_between_its_neighbours_angstrom": [2.52, 3.09, 3.42]}, "band_edges_eV": {"HSE06": {"GaN": {"valence": 0.0, "conduction": 3.21}, "amorphous Si₃N₄": {"valence": 0.35, "conduction": 4.79}}, "HISS": {"GaN": {"valence": 0.0, "conduction": 4.06}, "amorphous Si₃N₄": {"valence": 0.28, "conduction": 5.55}}, "TASK": {"GaN": {"valence": 0.0, "conduction": 3.11}, "amorphous Si₃N₄": {"valence": 0.44, "conduction": 4.95}}, "r²SCAN": {"GaN": {"valence": 0.0, "conduction": 2.36}, "amorphous Si₃N₄": {"valence": 0.43, "conduction": 3.98}}, "G₀W₀ from HSE06, in the bulk crystal, on HSE06's scale, with no like correction to the defect's levels": {"known_error": "G₀W₀'s edges aren't shown to be better than the hybrids'. It has no vertex terms or vibrations, its gap of Si is 1.41 eV, or 26% over the 1.12 measured at room temperature, and a start from r²SCAN made seven crystals' gaps 6 to 15% narrower.", "GaN": {"valence": -0.8, "conduction": 3.11}}}, "lowest held charges as the Fermi level rises through the gap of GaN": {"HSE06": ["+3", "+1"], "HISS": ["+3", "+1", "0"], "TASK": ["+3", "+1"], "r²SCAN": ["+3", "+1"]}, "charge_transition_levels": [{"charges": "+3/+2", "eV": {"HSE06": 1.72, "HISS": 2.16, "TASK": 1.43, "r²SCAN": 1.07}, "against GaN": {"in the gap": ["HSE06", "HISS", "TASK", "r²SCAN"]}, "in_HSE06": {"both_charges_can_be_the_lowest": false, "mass_weighted_distortion_angstrom_root_u": 3.6, "note": "The two charges differ in their bonds, so the distortion and any relaxation energy include that rebonding, which may have a barrier.", "from the edges of GaN, eV": {"over_valence": 1.72, "under_conduction": 1.49}, "from the edges of amorphous Si₃N₄, eV": {"over_valence": 1.37, "under_conduction": 3.08}, "at the fixed atoms of charge +3": {"vertical_level_eV": 3.57, "relaxation_energy_eV": 1.86}, "at the fixed atoms of charge +2": {"vertical_level_eV": 0.07, "relaxation_energy_eV": 1.64}, "eV in a cell of twice the area": 1.56}}, {"charges": "+3/+1", "eV": {"HSE06": 1.42, "HISS": 1.83, "TASK": 1.1, "r²SCAN": 0.86}, "against GaN": {"in the gap": ["HSE06", "HISS", "TASK", "r²SCAN"]}, "in_HSE06": {"both_charges_can_be_the_lowest": true, "mass_weighted_distortion_angstrom_root_u": 5.8, "note": "The two charges differ in their bonds, so the distortion and any relaxation energy include that rebonding, which may have a barrier.", "from the edges of GaN, eV": {"over_valence": 1.42, "under_conduction": 1.79}, "from the edges of amorphous Si₃N₄, eV": {"over_valence": 1.07, "under_conduction": 3.37}, "eV in a cell of twice the area": 1.35}}, {"charges": "+2/+1", "eV": {"HSE06": 1.12, "HISS": 1.49, "TASK": 0.77, "r²SCAN": 0.65}, "against GaN": {"in the gap": ["HSE06", "HISS", "TASK", "r²SCAN"]}, "in_HSE06": {"both_charges_can_be_the_lowest": false, "mass_weighted_distortion_angstrom_root_u": 2.4, "note": "The two charges differ in their bonds, so the distortion and any relaxation energy include that rebonding, which may have a barrier.", "from the edges of GaN, eV": {"over_valence": 1.12, "under_conduction": 2.09}, "from the edges of amorphous Si₃N₄, eV": {"over_valence": 0.77, "under_conduction": 3.67}, "at the fixed atoms of charge +2": {"vertical_level_eV": 2.53, "relaxation_energy_eV": 1.4}, "eV in a cell of twice the area": 1.14}}, {"charges": "+1/0", "eV": {"HSE06": 3.4, "HISS": 3.83, "TASK": 3.15, "r²SCAN": 2.78}, "against GaN": {"over the conduction edge": ["HSE06", "TASK", "r²SCAN"], "in the gap": ["HISS"]}, "in_HSE06": {"both_charges_can_be_the_lowest": true, "mass_weighted_distortion_angstrom_root_u": 2.9, "from the edges of GaN, eV": {"over_valence": 3.4, "under_conduction": -0.19}, "from the edges of amorphous Si₃N₄, eV": {"over_valence": 3.06, "under_conduction": 1.39}, "at the fixed atoms of charge 0": {"vertical_level_eV": 1.97, "relaxation_energy_eV": 1.43}, "eV in a cell of twice the area": 3.41}}, {"charges": "0/−1", "eV": {"HSE06": 3.9, "HISS": 4.48, "TASK": 3.78, "r²SCAN": 3.35}, "against GaN": {"over the conduction edge": ["HSE06", "HISS", "TASK", "r²SCAN"]}, "in_HSE06": {"both_charges_can_be_the_lowest": true, "mass_weighted_distortion_angstrom_root_u": 1.9, "from the edges of GaN, eV": {"over_valence": 3.9, "under_conduction": -0.69}, "from the edges of amorphous Si₃N₄, eV": {"over_valence": 3.55, "under_conduction": 0.89}, "at the fixed atoms of charge −1": {"vertical_level_eV": 2.93, "relaxation_energy_eV": 0.97}, "eV in a cell of twice the area": 3.93}}], "U = E(q+1) + E(q−1) − 2E(q), in eV, by q": {"+2": {"HSE06": -0.6, "HISS": -0.68, "TASK": -0.66, "r²SCAN": -0.42}, "+1": {"HSE06": 2.28, "HISS": 2.34, "TASK": 2.38, "r²SCAN": 2.13}, "0": {"HSE06": 0.5, "HISS": 0.65, "TASK": 0.63, "r²SCAN": 0.57}}, "charge_states": [{"charge": "+3", "formation_energy_eV": {"HSE06": -4.06, "HISS": -5.21, "r²SCAN": -2.18}, "in_HSE06": {"net_spin_moment_mu_B": 0, "atoms": [{"atom": "Si216", "bonds_angstrom": {"N265": 1.703, "N292": 1.72, "N171": 1.74, "N268": 1.866}, "bond_angles_degrees": [81.7, 84.4, 93.0, 102.6, 154.8, 174.0], "iao_charge": 1.46, "iao_charge_in_the_clean_stack": 1.46}, {"atom": "Si196", "bonds_angstrom": {"N263": 1.609, "N12": 1.677, "N249": 1.689}, "bond_angles_degrees": [114.2, 120.2, 125.6], "iao_charge": 1.43, "iao_charge_in_the_clean_stack": 1.45}, {"atom": "Si222", "bonds_angstrom": {"N263": 1.685, "N271": 1.737, "N268": 1.741, "N265": 1.761}, "bond_angles_degrees": [83.7, 102.2, 107.0, 113.0, 117.9, 129.8], "iao_charge": 1.49, "iao_charge_in_the_clean_stack": 1.43}, {"atom": "Si204", "bonds_angstrom": {"N173": 1.659, "N183": 1.732, "N237": 1.733, "N282": 1.943}, "bond_angles_degrees": [88.2, 98.1, 109.3, 114.2, 117.1, 123.9], "iao_charge": 1.41, "iao_charge_in_the_clean_stack": 1.42}, {"atom": "N263", "bonds_angstrom": {"Si196": 1.609, "Si222": 1.685}, "bond_angles_degrees": [127.7], "iao_charge": -1.1, "iao_charge_in_the_clean_stack": -1.14}, {"atom": "Si205", "bonds_angstrom": {"N285": 1.592, "N269": 1.661, "N267": 1.668}, "bond_angles_degrees": [98.3, 117.4, 142.5], "iao_charge": 1.48, "iao_charge_in_the_clean_stack": 1.47}, {"atom": "N265", "bonds_angstrom": {"Si224": 1.665, "Si216": 1.703, "Si222": 1.761}, "bond_angles_degrees": [93.7, 126.6, 134.6], "iao_charge": -1.1, "iao_charge_in_the_clean_stack": -1.06}, {"atom": "N237", "bonds_angstrom": {"Si228": 1.724, "Si204": 1.733, "Si212": 1.753}, "bond_angles_degrees": [90.4, 97.5, 118.6], "iao_charge": -1.13, "iao_charge_in_the_clean_stack": -1.1}], "distances_across_the_defect_angstrom": {"Si216–Si222": 2.53, "Si196–Si222": 2.96, "Si216–Si196": 3.81}, "new_bonds_angstrom": {"H160–Si201": 1.77, "Si204–N282": 1.94, "Si216–N268": 1.87, "Si222–N265": 1.76, "Si223–N250": 1.95}, "broken_bonds_angstrom": {"Si204–N263": 4.33, "Si205–N265": 3.24, "Si222–N237": 2.84, "Si223–N268": 3.47}, "largest_move_of_a_host_atom_angstrom": {"within 5 Å": 1.78, "beyond": 0.52}, "localised_orbitals": [{"eV": 3.27, "spin": "both", "filling": 0.0, "share_on_the_near_atoms": 0.41, "largest_shares": {"Si216": 0.19, "Si205": 0.19, "N285": 0.08, "N265": 0.07}}], "included_correction_for_periodic_images_eV": 0.74, "near_atoms_angstrom": {"N263": [0.84, -0.55, 0.77], "Si222": [0.77, -0.87, -0.88], "N268": [0.51, 0.64, -1.69], "Si196": [0.78, 0.89, 1.49], "Si216": [-1.33, 0.31, -1.62], "N265": [-0.79, -1.3, -1.58], "Si220": [0.25, 2.11, -0.95], "N249": [0.57, 2.37, 0.72], "N292": [-1.43, 1.94, -1.07], "H164": [-1.11, -1.3, 2.11], "N271": [1.77, -2.22, -1.35], "H176": [-2.84, -1.71, 0.01], "H163": [1.79, -1.95, 2.15], "N12": [0.96, 1.0, 3.16], "N171": [-3.06, 0.13, -1.69], "Si224": [-1.53, -2.79, -1.5], "H172": [-3.34, 0.87, -1.04], "N237": [3.5, -0.09, -1.07], "Si212": [3.34, -1.71, -1.73], "N267": [1.05, -0.34, -4.26], "Si228": [3.95, 0.51, -2.62], "Si205": [-0.53, -0.58, -4.72], "Si204": [4.96, 0.33, -0.24], "N285": [-1.95, 0.13, -4.78], "N183": [4.96, 1.93, 0.43], "N173": [5.54, -1.01, 0.55], "N269": [-0.29, -1.9, -5.7], "N282": [-5.73, 0.75, -1.96]}}, "change of HSE06's formation energy in a cell of twice the area, eV": -0.01}, {"charge": "+2", "formation_energy_eV": {"HSE06": -2.34, "HISS": -3.04, "r²SCAN": -1.11}, "in_HSE06": {"net_spin_moment_mu_B": 1, "atoms": [{"atom": "Si216", "bonds_angstrom": {"N265": 1.719, "N292": 1.778, "N171": 1.787, "N268": 1.914}, "bond_angles_degrees": [81.8, 82.8, 88.9, 101.6, 139.0, 170.4], "iao_charge": 1.29, "iao_charge_in_the_clean_stack": 1.46}, {"atom": "Si196", "bonds_angstrom": {"N263": 1.605, "N12": 1.68, "N249": 1.684}, "bond_angles_degrees": [114.9, 118.2, 126.8], "iao_charge": 1.43, "iao_charge_in_the_clean_stack": 1.45}, {"atom": "Si222", "bonds_angstrom": {"N263": 1.685, "N268": 1.729, "N265": 1.73, "N271": 1.743}, "bond_angles_degrees": [87.1, 102.1, 109.1, 112.7, 116.9, 126.3], "iao_charge": 1.5, "iao_charge_in_the_clean_stack": 1.43}, {"atom": "Si205", "bonds_angstrom": {"N285": 1.631, "N267": 1.729, "N269": 1.754}, "bond_angles_degrees": [90.3, 101.4, 142.3], "iao_charge": 1.24, "iao_charge_in_the_clean_stack": 1.47}, {"atom": "Si204", "bonds_angstrom": {"N173": 1.663, "N237": 1.727, "N183": 1.734, "N282": 1.935}, "bond_angles_degrees": [88.3, 98.2, 109.4, 113.9, 118.5, 123.2], "iao_charge": 1.41, "iao_charge_in_the_clean_stack": 1.42}, {"atom": "N263", "bonds_angstrom": {"Si196": 1.605, "Si222": 1.685}, "bond_angles_degrees": [125.2], "iao_charge": -1.1, "iao_charge_in_the_clean_stack": -1.14}, {"atom": "N265", "bonds_angstrom": {"Si224": 1.655, "Si216": 1.719, "Si222": 1.73}, "bond_angles_degrees": [97.0, 131.0, 132.0], "iao_charge": -1.11, "iao_charge_in_the_clean_stack": -1.06}, {"atom": "N237", "bonds_angstrom": {"Si228": 1.724, "Si204": 1.727, "Si212": 1.751}, "bond_angles_degrees": [90.6, 97.9, 118.8], "iao_charge": -1.13, "iao_charge_in_the_clean_stack": -1.1}], "distances_across_the_defect_angstrom": {"Si216–Si222": 2.58, "Si196–Si222": 2.92, "Si216–Si196": 4.0}, "new_bonds_angstrom": {"Si204–N282": 1.93, "Si216–N268": 1.91, "Si222–N265": 1.73, "Si223–N250": 1.94}, "broken_bonds_angstrom": {"Si204–N263": 4.25, "Si205–N265": 3.11, "Si222–N237": 2.82, "Si223–N268": 3.44}, "largest_move_of_a_host_atom_angstrom": {"within 5 Å": 1.67, "beyond": 0.98}, "hirshfeld_spins": {"Si205": 0.28, "Si216": 0.22, "N265": 0.11, "N285": 0.08}, "hyperfine_couplings_MHz": [{"atom": "Si205", "isotope": "Si-29", "isotropic": -254.7, "principal_values": [-317.9, -224.4, -221.7]}, {"atom": "Si216", "isotope": "Si-29", "isotropic": -164.8, "principal_values": [-206.5, -144.4, -143.5]}, {"atom": "N285", "isotope": "N-14", "isotropic": 29.3, "principal_values": [24.3, 24.9, 38.6]}, {"atom": "N267", "isotope": "N-14", "isotropic": 22.0, "principal_values": [18.6, 18.8, 28.6]}], "localised_orbitals": [{"eV": 0.23, "spin": "up", "filling": 1.0, "share_on_the_near_atoms": 0.44, "largest_shares": {"Si205": 0.21, "Si216": 0.15, "N265": 0.12, "N285": 0.08}}, {"eV": 2.22, "spin": "down", "filling": 0.0, "share_on_the_near_atoms": 0.44, "largest_shares": {"Si205": 0.27, "Si216": 0.2, "N265": 0.1, "N285": 0.08}}], "included_correction_for_periodic_images_eV": 0.37, "near_atoms_angstrom": {"N263": [0.97, -0.56, 0.83], "Si222": [0.83, -0.88, -0.81], "N268": [0.63, 0.6, -1.67], "Si196": [0.83, 0.89, 1.51], "N265": [-0.74, -1.33, -1.39], "Si216": [-1.24, 0.25, -1.86], "Si220": [0.27, 2.06, -0.97], "N249": [0.57, 2.35, 0.71], "N292": [-1.4, 1.87, -1.15], "H164": [-1.11, -1.3, 2.11], "N271": [1.8, -2.24, -1.32], "H176": [-2.82, -1.72, 0.05], "H163": [1.8, -1.94, 2.16], "N12": [0.97, 1.01, 3.18], "H172": [-3.24, 0.73, -1.03], "Si224": [-1.51, -2.79, -1.45], "N171": [-3.02, 0.09, -1.8], "N237": [3.53, -0.1, -1.08], "Si212": [3.35, -1.72, -1.73], "N267": [1.04, -0.28, -4.27], "Si205": [-0.66, -0.56, -4.4], "Si228": [3.95, 0.51, -2.63], "Si204": [4.99, 0.31, -0.25], "N183": [4.99, 1.91, 0.42], "N285": [-2.04, 0.11, -4.97], "N173": [5.55, -1.02, 0.57], "N269": [-0.38, -1.82, -5.59], "N282": [-5.71, 0.74, -1.97]}}, "change of HSE06's formation energy in a cell of twice the area, eV": -0.17, "higher_forms_without_the_electronic_search": {"HSE06": [{"eV_higher": 0.11, "net_spin_moment_mu_B": 1, "new_bonds_angstrom": {"H160–Si201": 1.83, "Si204–N282": 1.89, "Si216–N268": 2.0, "Si223–N250": 1.93}, "broken_bonds_angstrom": {"Si204–N263": 3.6, "Si223–N268": 3.57}}], "r²SCAN": [{"eV_higher": 0.1, "net_spin_moment_mu_B": 1, "new_bonds_angstrom": {"H160–Si201": 1.82, "Si204–N282": 1.9, "Si216–N268": 2.01, "Si223–N250": 1.94}, "broken_bonds_angstrom": {"Si204–N263": 3.58, "Si223–N268": 3.55}}]}}, {"charge": "+1", "formation_energy_eV": {"HSE06": -1.22, "HISS": -1.56, "r²SCAN": -0.46}, "in_HSE06": {"net_spin_moment_mu_B": 0, "atoms": [{"atom": "Si216", "bonds_angstrom": {"N265": 1.741, "N171": 1.834, "N292": 1.847, "N268": 2.025, "Si205": 2.39}, "iao_charge": 1.14, "iao_charge_in_the_clean_stack": 1.46}, {"atom": "Si196", "bonds_angstrom": {"N263": 1.602, "N249": 1.681, "N12": 1.686}, "bond_angles_degrees": [115.3, 116.5, 128.2], "iao_charge": 1.42, "iao_charge_in_the_clean_stack": 1.45}, {"atom": "Si222", "bonds_angstrom": {"N263": 1.692, "N265": 1.709, "N268": 1.71, "N271": 1.754}, "bond_angles_degrees": [90.6, 103.1, 110.8, 111.5, 116.1, 123.1], "iao_charge": 1.5, "iao_charge_in_the_clean_stack": 1.43}, {"atom": "Si204", "bonds_angstrom": {"N173": 1.666, "N237": 1.718, "N183": 1.735, "N282": 1.929}, "bond_angles_degrees": [88.1, 98.3, 109.3, 113.8, 119.6, 122.5], "iao_charge": 1.41, "iao_charge_in_the_clean_stack": 1.42}, {"atom": "N263", "bonds_angstrom": {"Si196": 1.602, "Si222": 1.692}, "bond_angles_degrees": [122.2], "iao_charge": -1.1, "iao_charge_in_the_clean_stack": -1.14}, {"atom": "Si205", "bonds_angstrom": {"N285": 1.655, "N267": 1.772, "N269": 1.861, "Si216": 2.39}, "bond_angles_degrees": [85.1, 92.0, 101.0, 102.1, 138.1, 149.8], "iao_charge": 1.08, "iao_charge_in_the_clean_stack": 1.47}, {"atom": "N265", "bonds_angstrom": {"Si224": 1.648, "Si222": 1.709, "Si216": 1.741}, "bond_angles_degrees": [99.4, 126.6, 131.8], "iao_charge": -1.15, "iao_charge_in_the_clean_stack": -1.06}, {"atom": "N237", "bonds_angstrom": {"Si204": 1.718, "Si228": 1.724, "Si212": 1.747}, "bond_angles_degrees": [91.0, 98.2, 119.6], "iao_charge": -1.13, "iao_charge_in_the_clean_stack": -1.1}], "distances_across_the_defect_angstrom": {"Si216–Si222": 2.63, "Si196–Si222": 2.88, "Si216–Si196": 4.15}, "new_bonds_angstrom": {"Si204–N282": 1.93, "Si205–Si216": 2.39, "Si216–N268": 2.02, "Si222–N265": 1.71, "Si223–N250": 1.93}, "broken_bonds_angstrom": {"Si204–N263": 4.21, "Si205–N265": 3.14, "Si222–N237": 2.84, "Si223–N268": 3.41}, "largest_move_of_a_host_atom_angstrom": {"within 5 Å": 1.61, "beyond": 1.0}, "included_correction_for_periodic_images_eV": 0.1, "near_atoms_angstrom": {"Si222": [0.83, -0.88, -0.77], "N263": [1.04, -0.57, 0.88], "N268": [0.73, 0.58, -1.65], "Si196": [0.85, 0.89, 1.51], "N265": [-0.75, -1.31, -1.26], "Si220": [0.28, 2.01, -1.0], "Si216": [-1.22, 0.18, -2.02], "N249": [0.56, 2.33, 0.7], "N292": [-1.38, 1.84, -1.22], "H164": [-1.12, -1.31, 2.11], "N271": [1.8, -2.25, -1.29], "H176": [-2.82, -1.74, 0.08], "H172": [-3.17, 0.52, -0.89], "H163": [1.8, -1.93, 2.16], "Si224": [-1.49, -2.78, -1.41], "N12": [0.96, 1.02, 3.18], "N171": [-3.04, 0.08, -1.8], "N237": [3.55, -0.12, -1.07], "Si212": [3.35, -1.72, -1.73], "Si205": [-0.73, -0.45, -4.27], "N267": [1.03, -0.22, -4.31], "Si228": [3.95, 0.5, -2.63], "Si204": [5.0, 0.29, -0.26], "N183": [5.0, 1.89, 0.42], "N285": [-2.06, 0.1, -5.09], "N173": [5.56, -1.04, 0.57], "N269": [-0.43, -1.78, -5.54], "N282": [-5.71, 0.73, -1.98]}}, "change of HSE06's formation energy in a cell of twice the area, eV": -0.15, "higher_forms_without_the_electronic_search": {"r²SCAN": [{"eV_higher": 0.91, "net_spin_moment_mu_B": 0, "new_bonds_angstrom": {"Si196–N268": 2.05, "Si204–N282": 1.96, "Si205–Si216": 2.41, "Si222–N265": 1.72, "Si223–N250": 1.92}, "broken_bonds_angstrom": {"Si204–N263": 4.76, "Si205–N265": 3.01, "Si222–N237": 3.0, "Si223–N268": 3.51}}, {"eV_higher": 1.42, "net_spin_moment_mu_B": 0, "new_bonds_angstrom": {"H164–Si216": 1.47, "Si216–N268": 2.09, "Si223–N250": 1.96}, "broken_bonds_angstrom": {"N6–H164": 3.05, "Si223–N268": 3.61}}, {"eV_higher": 1.73, "net_spin_moment_mu_B": 0, "new_bonds_angstrom": {"Si204–N282": 1.92, "Si216–Si222": 2.33, "Si216–N268": 2.12, "Si223–N250": 1.94}, "broken_bonds_angstrom": {"Si204–N263": 3.96, "Si222–N237": 2.92, "Si223–N268": 3.39}}, {"eV_higher": 1.76, "net_spin_moment_mu_B": 0, "new_bonds_angstrom": {"Si204–N282": 1.91, "Si216–N268": 2.12, "Si223–N250": 1.92}, "broken_bonds_angstrom": {"Si204–N263": 3.53, "Si223–N268": 3.47}}, {"eV_higher": 2.56, "net_spin_moment_mu_B": 0}]}}, {"charge": "0", "formation_energy_eV": {"HSE06": 2.19, "HISS": 2.27, "r²SCAN": 2.32}, "in_HSE06": {"net_spin_moment_mu_B": 1, "atoms": [{"atom": "Si216", "bonds_angstrom": {"N265": 1.736, "N292": 1.845, "N171": 1.852, "N268": 1.982, "Si205": 2.387}, "iao_charge": 1.14, "iao_charge_in_the_clean_stack": 1.46}, {"atom": "Si196", "bonds_angstrom": {"N263": 1.655, "N12": 1.761, "N249": 1.761}, "bond_angles_degrees": [107.6, 109.0, 120.1], "iao_charge": 1.08, "iao_charge_in_the_clean_stack": 1.45}, {"atom": "Si222", "bonds_angstrom": {"N263": 1.666, "N265": 1.719, "N268": 1.727, "N271": 1.776}, "bond_angles_degrees": [89.0, 101.4, 112.0, 113.9, 117.4, 120.5], "iao_charge": 1.47, "iao_charge_in_the_clean_stack": 1.43}, {"atom": "Si204", "bonds_angstrom": {"N173": 1.666, "N237": 1.716, "N183": 1.731, "N282": 1.949}, "bond_angles_degrees": [87.4, 98.0, 109.6, 114.5, 118.8, 122.9], "iao_charge": 1.41, "iao_charge_in_the_clean_stack": 1.42}, {"atom": "N263", "bonds_angstrom": {"Si196": 1.655, "Si222": 1.666}, "bond_angles_degrees": [120.2], "iao_charge": -1.15, "iao_charge_in_the_clean_stack": -1.14}, {"atom": "Si205", "bonds_angstrom": {"N285": 1.658, "N267": 1.773, "N269": 1.871, "Si216": 2.387}, "bond_angles_degrees": [84.7, 91.5, 101.1, 102.8, 137.7, 149.9], "iao_charge": 1.07, "iao_charge_in_the_clean_stack": 1.47}, {"atom": "N265", "bonds_angstrom": {"Si224": 1.64, "Si222": 1.719, "Si216": 1.736}, "bond_angles_degrees": [98.9, 128.1, 131.7], "iao_charge": -1.15, "iao_charge_in_the_clean_stack": -1.06}, {"atom": "N237", "bonds_angstrom": {"Si204": 1.716, "Si228": 1.718, "Si212": 1.742}, "bond_angles_degrees": [91.6, 98.7, 120.3], "iao_charge": -1.12, "iao_charge_in_the_clean_stack": -1.1}], "distances_across_the_defect_angstrom": {"Si216–Si222": 2.62, "Si196–Si222": 2.88, "Si216–Si196": 4.36}, "new_bonds_angstrom": {"Si204–N282": 1.95, "Si205–Si216": 2.39, "Si216–N268": 1.98, "Si222–N265": 1.72, "Si223–N250": 1.91}, "broken_bonds_angstrom": {"Si204–N263": 4.28, "Si205–N265": 3.11, "Si222–N237": 2.87, "Si223–N268": 3.42}, "largest_move_of_a_host_atom_angstrom": {"within 5 Å": 1.7, "beyond": 0.49}, "hirshfeld_spins": {"Si196": 0.46, "N263": 0.1}, "hyperfine_couplings_MHz": [{"atom": "Si196", "isotope": "Si-29", "isotropic": -575.5, "principal_values": [-671.6, -528.3, -526.7]}, {"atom": "Ga19", "isotope": "Ga-69", "isotropic": -36.5, "principal_values": [-39.6, -39.4, -30.6]}, {"atom": "N12", "isotope": "N-14", "isotropic": 33.6, "principal_values": [30.8, 31.0, 39.1]}, {"atom": "N249", "isotope": "N-14", "isotropic": 32.1, "principal_values": [29.2, 29.5, 37.5]}], "localised_orbitals": [{"eV": 2.41, "spin": "up", "filling": 1.0, "share_on_the_near_atoms": 0.7, "largest_shares": {"Si196": 0.36, "N263": 0.15, "N249": 0.07, "N12": 0.06}}], "included_correction_for_periodic_images_eV": -0.02, "near_atoms_angstrom": {"Si222": [0.8, -0.88, -0.71], "N263": [0.96, -0.58, 0.92], "N268": [0.69, 0.57, -1.63], "N265": [-0.76, -1.32, -1.28], "Si196": [1.31, 0.95, 1.46], "Si220": [0.26, 2.01, -0.95], "Si216": [-1.21, 0.19, -2.01], "N249": [0.55, 2.35, 0.7], "N292": [-1.4, 1.85, -1.24], "H164": [-1.08, -1.24, 2.09], "N271": [1.78, -2.25, -1.28], "H176": [-2.82, -1.73, 0.07], "H172": [-3.18, 0.54, -0.9], "H163": [1.79, -1.89, 2.16], "Si224": [-1.51, -2.78, -1.42], "N12": [0.99, 1.04, 3.19], "N171": [-3.05, 0.09, -1.81], "N237": [3.54, -0.11, -1.08], "Si212": [3.32, -1.72, -1.72], "Si205": [-0.74, -0.44, -4.27], "N267": [1.02, -0.22, -4.32], "Si228": [3.94, 0.51, -2.63], "Si204": [4.98, 0.3, -0.25], "N183": [4.99, 1.89, 0.43], "N285": [-2.07, 0.1, -5.09], "N173": [5.55, -1.04, 0.57], "N269": [-0.44, -1.77, -5.55], "N282": [-5.73, 0.74, -1.98]}}, "change of HSE06's formation energy in a cell of twice the area, eV": -0.15, "higher_forms_without_the_electronic_search": {"r²SCAN": [{"eV_higher": 0.9, "net_spin_moment_mu_B": 1, "new_bonds_angstrom": {"H164–Si216": 1.47, "Si216–N268": 2.08, "Si223–N250": 1.95}, "broken_bonds_angstrom": {"N6–H164": 3.13, "Si223–N268": 3.59}}, {"eV_higher": 1.17, "net_spin_moment_mu_B": 1, "new_bonds_angstrom": {"H164–Si216": 1.47, "Si216–N268": 2.05, "Si223–N250": 1.95}, "broken_bonds_angstrom": {"N6–H164": 3.07, "Si223–N268": 3.61}}, {"eV_higher": 1.97, "net_spin_moment_mu_B": 1}]}}, {"charge": "−1", "formation_energy_eV": {"HSE06": 6.09, "HISS": 6.75, "r²SCAN": 5.67}, "in_HSE06": {"net_spin_moment_mu_B": 0, "atoms": [{"atom": "Si216", "bonds_angstrom": {"N265": 1.733, "N292": 1.842, "N171": 1.868, "N268": 1.952, "Si205": 2.386}, "iao_charge": 1.14, "iao_charge_in_the_clean_stack": 1.46}, {"atom": "Si196", "bonds_angstrom": {"N263": 1.707, "N12": 1.855, "N249": 1.87}, "bond_angles_degrees": [98.9, 101.4, 110.8], "iao_charge": 0.75, "iao_charge_in_the_clean_stack": 1.45}, {"atom": "Si222", "bonds_angstrom": {"N263": 1.65, "N265": 1.728, "N268": 1.74, "N271": 1.796}, "bond_angles_degrees": [87.8, 99.7, 112.4, 115.8, 118.7, 118.9], "iao_charge": 1.45, "iao_charge_in_the_clean_stack": 1.43}, {"atom": "Si204", "bonds_angstrom": {"N173": 1.665, "N237": 1.713, "N183": 1.726, "N282": 2.001}, "bond_angles_degrees": [85.8, 96.7, 110.0, 116.2, 117.0, 124.0], "iao_charge": 1.42, "iao_charge_in_the_clean_stack": 1.42}, {"atom": "N263", "bonds_angstrom": {"Si222": 1.65, "Si196": 1.707}, "bond_angles_degrees": [118.3], "iao_charge": -1.17, "iao_charge_in_the_clean_stack": -1.14}, {"atom": "Si205", "bonds_angstrom": {"N285": 1.66, "N267": 1.773, "N269": 1.88, "Si216": 2.386}, "bond_angles_degrees": [84.4, 91.1, 101.1, 103.4, 137.3, 150.2], "iao_charge": 1.06, "iao_charge_in_the_clean_stack": 1.47}, {"atom": "N265", "bonds_angstrom": {"Si224": 1.634, "Si222": 1.728, "Si216": 1.733}, "bond_angles_degrees": [98.5, 129.1, 131.6], "iao_charge": -1.15, "iao_charge_in_the_clean_stack": -1.06}, {"atom": "N237", "bonds_angstrom": {"Si228": 1.711, "Si204": 1.713, "Si212": 1.733}, "bond_angles_degrees": [92.4, 99.9, 121.4], "iao_charge": -1.12, "iao_charge_in_the_clean_stack": -1.1}], "distances_across_the_defect_angstrom": {"Si216–Si222": 2.62, "Si196–Si222": 2.88, "Si216–Si196": 4.47}, "new_bonds_angstrom": {"Si204–N282": 2.0, "Si205–Si216": 2.39, "Si216–N268": 1.95, "Si222–N265": 1.73, "Si223–N250": 1.9}, "broken_bonds_angstrom": {"Si204–N263": 4.27, "Si205–N265": 3.1, "Si222–N237": 2.89, "Si223–N268": 3.42}, "largest_move_of_a_host_atom_angstrom": {"within 5 Å": 1.73, "beyond": 0.47}, "localised_orbitals": [{"eV": 1.27, "spin": "both", "filling": 1.0, "share_on_the_near_atoms": 0.8, "largest_shares": {"N263": 0.4, "N268": 0.11}}, {"eV": 3.24, "spin": "both", "filling": 1.0, "share_on_the_near_atoms": 0.63, "largest_shares": {"Si196": 0.34, "N263": 0.13, "H161": 0.08, "H184": 0.07}}], "included_correction_for_periodic_images_eV": 0.07, "near_atoms_angstrom": {"Si222": [0.78, -0.89, -0.66], "N263": [0.92, -0.56, 0.95], "N268": [0.67, 0.56, -1.62], "N265": [-0.77, -1.33, -1.29], "Si220": [0.25, 1.99, -0.9], "Si196": [1.57, 0.94, 1.42], "Si216": [-1.2, 0.19, -2.0], "N249": [0.56, 2.35, 0.71], "N292": [-1.4, 1.85, -1.25], "H164": [-1.06, -1.22, 2.09], "N271": [1.76, -2.26, -1.27], "H176": [-2.81, -1.73, 0.07], "H172": [-3.18, 0.54, -0.91], "H163": [1.79, -1.87, 2.15], "Si224": [-1.51, -2.78, -1.42], "N12": [1.0, 1.05, 3.19], "N171": [-3.06, 0.09, -1.81], "N237": [3.53, -0.13, -1.09], "Si212": [3.3, -1.73, -1.72], "Si205": [-0.75, -0.45, -4.26], "N267": [1.01, -0.22, -4.33], "Si228": [3.95, 0.5, -2.62], "Si204": [4.94, 0.29, -0.21], "N183": [4.98, 1.88, 0.44], "N285": [-2.08, 0.09, -5.09], "N173": [5.54, -1.06, 0.58], "N269": [-0.44, -1.78, -5.55], "N282": [-5.74, 0.73, -1.99]}}, "change of HSE06's formation energy in a cell of twice the area, eV": -0.12, "higher_forms_without_the_electronic_search": {"r²SCAN": [{"eV_higher": 0.42, "net_spin_moment_mu_B": 0, "new_bonds_angstrom": {"H164–Si216": 1.47, "Si216–N268": 2.09, "Si223–N250": 1.93}, "broken_bonds_angstrom": {"N6–H164": 3.22, "Si223–N268": 3.5}}, {"eV_higher": 0.57, "net_spin_moment_mu_B": 0, "new_bonds_angstrom": {"H164–Si216": 1.46}, "broken_bonds_angstrom": {"N6–H164": 3.04}}, {"eV_higher": 0.77, "net_spin_moment_mu_B": 0, "new_bonds_angstrom": {"H161–N263": 1.43, "Si216–Si222": 2.35, "Si216–N268": 1.99, "Si223–N250": 1.95}, "broken_bonds_angstrom": {"Si222–N237": 3.13, "Si222–N263": 3.16, "Si223–N268": 3.54}}, {"eV_higher": 1.57, "net_spin_moment_mu_B": 0, "new_bonds_angstrom": {"N171–Si226": 2.02, "Si223–N250": 2.13}}, {"eV_higher": 1.84, "net_spin_moment_mu_B": 0, "broken_bonds_angstrom": {"Si222–N263": 2.66}}]}}], "to_add_to_HSE06's_formation_energies_eV": {"with N from amorphous Si₃N₄ that is in equilibrium with the element Si": -1.57}, "charges_tried_and_not_held": {"r²SCAN": {"−2": "an electron lay in the stack's own empty states, wholly or in part", "−3": "an electron lay in the stack's own empty states, wholly or in part"}}, "agreement_of_the_functionals": {"formation_energies_of_one_sign": "5 of 5"}, "run_times": ["r²SCAN relaxation in our DFT code, 20 runs (291 to 292 atoms): 60 to 1,946 s each on 16 vCPUs (AMD EPYC, AMD EPYC 9755, Intel Xeon, Intel Xeon 6975P-C).", "search of the defect's forms with the learned potential PET-MAD, 2 runs (291 atoms): 407 to 843 s each on 16 vCPUs (Intel Xeon).", "r²SCAN single point with a search for lower states in our DFT code (292 atoms): 124 s on 16 vCPUs (AMD EPYC).", "r²SCAN rough single points on the proposed forms in our DFT code, 6 runs (291 atoms): 112 to 558 s each on 16 vCPUs (AMD EPYC, Intel Xeon).", "r²SCAN relaxation in our DFT code, 33 runs (291 to 292 atoms): 12 to 42 s each on one H100.", "relaxations with a learned potential, and not DFT, 10 runs (291 atoms): 9 to 20 s each on one shared H100.", "r²SCAN single point with a search for lower states in our DFT code, 10 runs (291 atoms): 12 to 22 s each on one H100.", "HSE06 relaxation in our DFT code (292 atoms): 520 s on 16 vCPUs (AMD EPYC).", "HSE06 single point with a search for lower states in our DFT code (292 atoms): 599 s on 32 vCPUs (AMD EPYC).", "HSE06 relaxation in our DFT code, 12 runs (291 to 584 atoms): 17 to 193 s each on one H100.", "HSE06 single point with a search for lower states in our DFT code, 11 runs (291 atoms): 38 to 144 s each on one H100.", "HISS single point with a search for lower states in our DFT code, 5 runs (291 atoms): 52 to 86 s each on one H100.", "HISS single point with a search for lower states in our DFT code (292 atoms): 620 s on 32 vCPUs (AMD EPYC).", "TASK single point with a search for lower states in our DFT code, 5 runs (291 atoms): 13 to 21 s each on one H100.", "TASK single point with a search for lower states in our DFT code (292 atoms): 135 s on 16 vCPUs (AMD EPYC)."]}